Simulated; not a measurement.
{"title": "Selective deposition: binding and first reactions of Ta(NtBu)(NMe₂)₃ [(tert-butylimido)tris(dimethylamido)tantalum] on bare Ru(0001)", "notation": "A star marks what is bound to the surface. NtBu is tert-butylimido and NMe₂ is dimethylamido.", "series": [{"series": "Selective deposition: Ta(NtBu)(NMe₂)₃ [(tert-butylimido)tris(dimethylamido)tantalum] on each surface", "what_changes": "the surface"}, {"series": "Selective deposition: each precursor on bare Ru(0001)", "what_changes": "the precursor"}], "method": {"slab": "The slab was cut from the bulk crystal, with 4 atomic layers. The lowest 2 are held at the bulk's places. For this record DFT relaxed all but the 32 held atoms of the slab's 64 (Ru₆₄), in a periodic cell of 10.79 by 10.79 Å at 120° (1.01 nm²) that is 30 Å high.", "dft": "Plane-wave PAW DFT, with a cutoff of 510 eV (around which the plane waves fade out), a 3×3 mesh of k-points shifted from Γ by 0.5 and 0.5 of a step, Gaussian smearing of 0.2 eV and a dipole correction. Each gas is one molecule in a box, at the same cutoff. Structures were converged on r²SCAN+rVV10's own forces, to 0.03 eV/Å unless a doubt says otherwise, by our optimiser, in which a learned potential only chooses the next point. Each energy is then a single point with a search for lower electronic states, magnetic ones included. The values in optB88-vdW, rev-vdW-DF2 and RPBE are such single points on r²SCAN+rVV10's structures, and not those methods' own minima or saddles. RPBE has no dispersion term, so can put a state that dispersion binds, as it does a large adsorbed molecule, far too high.", "search_for_poses": "Poses of the whole molecule were proposed by the learned potential PET-MAD-S 1.6.0 and another learned potential, from 240 starts and by brief heating. DFT relaxed 6 of the lowest. The bound state is the lowest that stayed whole, of those and of the reactions' own starts, and a lower one may exist.", "search_for_reactions": "The sorts of reaction were chosen by rule, from the molecule's groups and the face's sites. Each was searched with the potential PET-MAD (PET-MAD-S 1.6, learned from r²SCAN without spin), with D3(BJ) added, from many docked starts at a few sites of each kind and from the lowest poses, by climbing from half-made bonds and by driving them. DFT followed the likeliest paths of the likeliest sorts, going by their tops and by how firmly their products are held. A product is its own path's, and a lower one may lie at another site. A saddle has a negative curvature in DFT, and was followed down on both sides. No barrier was searched for between the gas, the bound state and a path's own start. A lower path, or another reaction altogether, may exist.", "warnings": "The optimiser's points go through the program's interface for dynamics, which can warn of a trajectory's energy whenever the search jumps to an unrelated structure. A real change of electronic state at a given structure shows against its single point, and is then listed as a doubt.", "states": "All of these are r²SCAN+rVV10's, unless a key names another method. An atom's number is its place in the cell, and a bonded neighbour is any atom within about 1.3 times the sum of the covalent radii, which at a saddle can be a mere contact. Energies count from the surface before the step, with any arriving gas far away. An imaginary wavenumber is from DFT's curvature along a direction that the optimiser's model gave, so its size is a lower limit. Where a molecule has no bound empty level, its LUMO is a state of its box. A d band's centre is taken from 10 eV below the Fermi level to 5 eV above. The dipole is the whole cell's, and is positive where its positive end is on top. Lists of vibrations hold the other atoms still, and so can give a smaller imaginary one. Positions are those of the molecule and the atoms that hold it, with the vacuum along +z."}, "known_errors": ["This method's transition states missed our check against measurements: r²SCAN+rVV10 put 18 of 19, mostly of small molecules on silicon and metals, lower against the gas than experiments do, and was off by 0.38 eV on average (76% of their mean size, or 3.7 decades in a rate at 250 °C), and rev-vdW-DF2 by 0.30 eV (59%). A second check judged r²SCAN+rVV10's mean errors by pass marks that we fixed beforehand. Its measurements are mostly of small molecules, and its desorptions mostly of weakly bound ones, near 200 K. The 55 free-energy barriers to desorption from metals were 22% off, mostly too high, which passes, but is no better than guessing one value for all (rev-vdW-DF2 was 30% off, mostly too low, and misses). Without Au and Ag r²SCAN+rVV10's error is 32%, which would miss. The 31 on bare oxides and graphite were 18% off, which passes (rev-vdW-DF2 was 29% off, and misses). The 20 prefactors of desorption were 1.5 decades off, mostly too high, which only just passes, but is no better than guessing one value for all. The 16 free-energy barriers to a first reaction on metals were 26% off, mostly too low, which misses (rev-vdW-DF2 was 26% off, mostly too low, and misses). The 14 free-energy barriers to a layer's decomposition on metals were 51% off, mostly too high, which misses, and is no better than guessing one value for all (rev-vdW-DF2 was 50% off, and misses). The worst was four times too high, in a perfect layer that left its fragments no free site, and 3 more layers gave no value. The 10 chances that a precursor reacts at a collision were 4.2 decades off, too high in 8, which misses, and is no better than guessing one value for all (rev-vdW-DF2 was 4.0 decades off, too high in 8, and misses). About half of those references are our estimates from the dose that saturates a face, whereas the calculation is for its best site. The 12 chances that H₂ or CH₄ reacts at a collision with a metal were 1.6 decades off, too high in 12, which passes (rev-vdW-DF2 was 1.0 decades off, too high in 10, and passes). The 43 full layers' densities were 27% off, which misses. On metals the outcome was right for 42 of 43 molecules that react on heating, and 18 of 27 that leave whole, which misses. Another 5 of its slowest cases hadn't ended. No rate was checked for a precursor of Mo, Ru or Hf, on a native oxide, or for any precursor on a layer.", "In r²SCAN+rVV10, 39 bound states moved by 0.02 eV on average (1% of the binding), and by 0.2 eV at most. The tops of 34 fastest reactions moved by 0.11 eV (11% of the barrier): four were lower by 0.1 to 0.5 eV, and three were higher, the worst by 0.8 and 1.2 eV. Once a slower reaction's top fell by 0.5 eV, which made it the fastest. Both searches share their potentials and their rules for sites, so they can miss the same path.", "Outside the rates, energies are electronic ones, extrapolated to no smearing, with no zero-point, thermal or entropy terms and no spin–orbit coupling. They hold for this slab and coverage, and the slab's size wasn't varied for this case.", "The face is one ideal slab, without steps, defects or impurities other than any that its description names, and it carries one such molecule in each cell.", "These are calculated steps on ideal slabs, and no forecast of whether or where a film grows, even where the methods agree. A rule that we built on such steps called 22 of 50 published cases of selective deposition rightly (44%), where always saying “no selectivity” gets 25."], "doubts": ["Some of these results are doubtful; see the notes after them."], "binding": {"value": {"quantity": "adsorption energy, which is negative where it binds. With its sign turned it's the barrier to desorption, if none lies in the way of adsorption", "eV": {"r²SCAN+rVV10": -4.02, "optB88-vdW": -3.32, "rev-vdW-DF2": -3.28, "RPBE": 0.76}, "agreement": "The slab's 3 methods with dispersion agree on the sign, and span 0.74 eV, or 18% of r²SCAN+rVV10's value. RPBE, without dispersion, has the opposite sign to r²SCAN+rVV10."}, "relaxed_poses_above_the_lowest_in_r²SCAN+rVV10_eV": "0.00, 0.00, 0.07, 0.07, 0.22, 0.29. These are the relaxations' own energies, before any search for a lower magnetic state.", "held_by": "4 bonds between its Ta and the face's Ru and 3 bonds between its N and the face's Ru", "shortest_distances_Å": {"its Ta to the face's Ru": 2.51, "its N to the face's Ru": 2.11}, "its_most_stretched_bond": "Ta–N, by 14%", "states": {"the surface alone": {"bonded_neighbours_Å": {"Ru55": "9 Ru at 2.57 to 2.70", "Ru59": "9 Ru at 2.57 to 2.70"}, "bader_charges_e": {"Ru55": -0.06, "Ru59": -0.06}, "work_function_eV": 5.15, "d_band_centres_from_the_fermi_level_eV": {"Ru55": -1.65, "Ru59": -1.65}, "dipole_e_Å": 0.02}, "the free molecule": {"bonded_neighbours_Å": {"Ta65": "N70 1.78, N90 1.98, N99 2.00, N81 2.00"}, "bader_charges_e": {"Ta65": 2.5}, "homo_lumo_gap_eV": {"r²SCAN+rVV10": 4.19}}, "the bound molecule": {"bonded_neighbours_Å": {"Ru55": "N70 2.11, 9 Ru at 2.63 to 2.84, Ta65 2.81", "Ru59": "Ta65 2.51, 9 Ru at 2.58 to 2.84", "Ta65": "N70 1.93, N81 2.03, N99 2.26, N90 2.26, Ru59 2.51, Ru55 2.81, Ru60 3.18, Ru54 3.23"}, "bader_charges_e": {"Ru55": 0.11, "Ru59": -0.33, "Ta65": 2.19, "sum over the atoms from the gas": -0.28}, "work_function_eV": 3.29, "dipole_e_Å": 1.04}}, "vibrations": {"method": "r²SCAN+rVV10, harmonic, with imaginary wavenumbers written as negative", "moving_atoms": "C10H27N4Ta", "zero_point_energy_less_the_reactants_eV": -0.01, "wavenumbers_per_cm": [3173, 3146, 3122, 3116, 3109, 3082, 3072, 3045, 3017, 3011, 3004, 2977, 2971, 2968, 2959, 2950, 2948, 2926, 2914, 2909, 2907, 2907, 2899, 2892, 2837, 2770, 2748, 1507, 1504, 1495, 1493, 1486, 1478, 1475, 1472, 1469, 1466, 1462, 1454, 1450, 1448, 1447, 1442, 1430, 1426, 1416, 1412, 1411, 1408, 1387, 1385, 1377, 1363, 1342, 1261, 1219, 1205, 1203, 1194, 1167, 1150, 1144, 1143, 1137, 1127, 1127, 1094, 1088, 1082, 1067, 1028, 1027, 1023, 1014, 986, 954, 934, 926, 921, 918, 895, 795, 603, 531, 521, 508, 503, 493, 464, 453, 420, 413, 407, 404, 382, 361, 347, 328, 321, 301, 286, 284, 275, 270, 254, 252, 251, 238, 223, 219, 202, 197, 188, 166, 160, 152, 142, 127, 112, 102, 95, 81, 69, 58, 46, 39]}, "positions_Å": "Ru54 2.75 3.10 12.41; Ru55 1.23 5.42 12.42; Ru59 4.07 5.45 12.29; Ru60 2.71 7.80 12.43; Ta65 3.04 5.47 14.58; C66 -1.11 6.31 15.13; C67 -0.01 5.31 15.48; C68 0.53 5.65 16.88; C69 -0.70 3.94 15.60; N70 1.12 5.35 14.52; H71 -0.75 7.29 14.82; H72 -1.80 6.44 15.97; H73 -1.77 5.91 14.32; H74 -0.27 5.57 17.62; H75 0.94 6.66 16.92; H76 1.31 4.93 17.16; H77 -0.14 3.24 16.21; H78 -1.69 4.08 16.05; H79 -0.87 3.50 14.61; C80 4.07 5.87 17.46; N81 4.40 5.55 16.09; C82 5.83 5.46 15.94; H83 4.65 6.74 17.81; H84 3.01 6.12 17.57; H85 4.29 5.04 18.14; H86 6.26 4.67 16.58; H87 6.32 6.40 16.22; H88 6.12 5.24 14.90; C89 4.46 2.71 14.93; N90 3.14 3.22 14.55; C91 2.17 2.42 15.30; H92 4.65 2.88 16.00; H93 5.28 3.25 14.41; H94 4.55 1.63 14.72; H95 1.17 2.61 14.93; H96 2.38 1.34 15.16; H97 2.23 2.64 16.38; C98 1.92 8.48 15.28; N99 2.97 7.73 14.59; C100 4.23 8.34 15.00; H101 0.94 8.08 15.04; H102 2.07 8.45 16.37; H103 1.94 9.54 14.97; H104 4.37 8.27 16.09; H105 5.10 7.83 14.54; H106 4.27 9.41 14.72"}, "reactions": [{"sort": "scission of one of its C–H bonds", "equation": "Ta(NtBu)(NMe₂)₃ → C₁₀H₂₆N₄Ta* + H*, by C–H scission", "reacting_bonds": {"where_the_path's_search_began": "at a C bonded to three H and one N, over one Ru atom", "bonds_to_break": ["C91–H96"], "pairs_that_the_search_drew_together": ["H96–Ru56", "C91–Ru56"]}, "outcome": "One saddle was found on the path.", "doubts": ["Some of these results are doubtful; see the notes after them."], "values": [{"quantity": "barrier, from the bound molecule to the highest saddle", "eV": {"r²SCAN+rVV10": 0.43, "optB88-vdW": 0.66, "rev-vdW-DF2": 0.5, "RPBE": 0.55}, "agreement": "The slab's 3 methods with dispersion span 0.23 eV, or 53% of r²SCAN+rVV10's value."}, {"quantity": "energy of the highest saddle, from the reactants apart", "eV": {"r²SCAN+rVV10": -3.59, "optB88-vdW": -2.67, "rev-vdW-DF2": -2.78, "RPBE": 1.32}, "agreement": "The slab's 3 methods with dispersion agree on the sign, and span 0.92 eV, or 26% of r²SCAN+rVV10's value. RPBE, without dispersion, has the opposite sign to r²SCAN+rVV10."}, {"quantity": "reaction energy with all the products on the surface, from the reactants apart", "eV": {"r²SCAN+rVV10": -4.68, "optB88-vdW": -3.63, "rev-vdW-DF2": -3.8, "RPBE": 0.38}, "agreement": "The slab's 3 methods with dispersion agree on the sign, and span 1.05 eV, or 22% of r²SCAN+rVV10's value. RPBE, without dispersion, has the opposite sign to r²SCAN+rVV10."}], "states": [{"state": "the path's start", "is": "a minimum", "energy_eV": -3.95, "lengths_Å": {"C91–H96": 1.13, "H96–Ru56": 2.03, "C91–Ru56": 2.79}, "bonded_neighbours_Å": {"Ru56": "9 Ru at 2.54 to 2.72", "C91": "H95 1.09, H97 1.10, H96 1.13, N90 1.45", "H96": "C91 1.13"}, "bader_charges_e": {"Ru56": -0.03, "C91": 0.35, "H96": -0.04, "sum over the atoms from the gas": -0.2}, "work_function_eV": 3.16, "dipole_e_Å": 1.1, "other_bonds_since_the_reactants": "Ru50–H72, Ru60–Ta65, Ru60–N90, Ru61–Ta65, Ru61–N70, Ru64–Ta65 and Ru64–N99 formed"}, {"state": "the saddle", "is": "a saddle", "energy_eV": -3.59, "lengths_Å": {"C91–H96": 1.5, "H96–Ru56": 1.65, "C91–Ru56": 2.27}, "imaginary_wavenumber_per_cm": 960, "bonded_neighbours_Å": {"Ru56": "H96 1.65, C91 2.27, 9 Ru at 2.62 to 2.76", "C91": "H95 1.10, H97 1.10, N90 1.44, Ru56 2.27", "H96": "Ru56 1.65"}, "bader_charges_e": {"Ru56": 0.03, "C91": 0.22, "H96": -0.03, "sum over the atoms from the gas": -0.3}, "work_function_eV": 3.17, "dipole_e_Å": 1.09, "other_bonds_since_the_reactants": "Ru50–H72, Ru60–Ta65, Ru60–N90, Ru61–Ta65, Ru61–N70, Ru64–Ta65 and Ru64–N99 formed"}, {"state": "the path's end", "is": "a minimum", "energy_eV": -4.68, "lengths_Å": {"C91–H96": 2.83, "H96–Ru56": 1.87, "C91–Ru56": 2.15}, "bonded_neighbours_Å": {"Ru56": "H96 1.87, C91 2.15, 9 Ru at 2.60 to 2.77", "C91": "H97 1.10, H95 1.14, N90 1.46, Ru56 2.15, Ru57 2.41", "H96": "Ru51 1.86, Ru56 1.87, Ru52 1.94"}, "bader_charges_e": {"Ru56": 0.17, "C91": 0.11, "H96": -0.3, "sum over the atoms from the gas": -0.69}, "work_function_eV": 3.24, "dipole_e_Å": 1.05, "other_bonds_since_the_reactants": "Ru50–H72, Ru51–H96, Ru52–H96, Ru57–C91, Ru57–H95, Ru60–Ta65, Ru60–N90, Ru61–Ta65 and 3 more formed"}], "vibrations_at_its_top": {"method": "r²SCAN+rVV10, harmonic, with imaginary wavenumbers written as negative", "moving_atoms": "C10H27N4RuTa", "zero_point_energy_less_the_reactants_eV": -0.17, "wavenumbers_per_cm": [3155, 3153, 3129, 3098, 3092, 3085, 3083, 3077, 3042, 3030, 3025, 3021, 2998, 2990, 2967, 2957, 2955, 2946, 2930, 2920, 2918, 2866, 2791, 2755, 2705, 2625, 1967, 1527, 1508, 1495, 1491, 1486, 1485, 1479, 1474, 1472, 1462, 1455, 1450, 1448, 1438, 1426, 1423, 1420, 1417, 1411, 1406, 1389, 1385, 1381, 1363, 1304, 1253, 1245, 1225, 1223, 1211, 1168, 1163, 1148, 1146, 1143, 1135, 1128, 1101, 1095, 1070, 1060, 1047, 1026, 1024, 1019, 1003, 969, 934, 926, 926, 920, 887, 810, 801, 609, 596, 546, 525, 523, 517, 485, 454, 436, 425, 419, 398, 383, 371, 346, 339, 326, 319, 308, 295, 288, 279, 270, 261, 258, 257, 252, 241, 221, 213, 204, 202, 199, 169, 163, 159, 153, 136, 123, 118, 99, 97, 85, 70, 64, 53, 44, -961]}, "positions_Å": {"the saddle": "Ru50 5.40 12.47 12.30; Ru56 -0.03 7.81 12.37; Ru60 2.62 7.71 12.43; Ru61 4.04 10.19 12.46; Ru64 5.46 7.73 12.48; Ta65 3.93 8.39 14.66; C66 5.24 12.37 15.05; C67 4.13 11.42 15.49; C68 4.49 10.98 16.92; C69 2.79 12.16 15.54; N70 4.04 10.27 14.59; H71 5.42 13.15 15.79; H72 4.89 12.96 14.16; H73 6.18 11.85 14.86; H74 4.61 11.86 17.55; H75 5.42 10.41 16.92; H76 3.70 10.36 17.34; H77 1.99 11.49 15.85; H78 2.84 13.01 16.22; H79 2.52 12.56 14.55; C80 4.77 7.75 17.66; N81 3.73 7.99 16.68; C82 2.48 8.10 17.42; H83 4.64 6.77 18.16; H84 5.76 7.77 17.22; H85 4.75 8.51 18.46; H86 1.65 8.37 16.78; H87 2.56 8.88 18.20; H88 2.23 7.17 17.95; C89 1.91 6.15 14.99; N90 1.99 7.51 14.48; C91 0.67 8.11 14.52; H92 2.87 5.65 14.97; H93 1.19 5.53 14.40; H94 1.52 6.15 16.02; H95 0.70 9.20 14.49; H96 -0.37 7.24 13.88; H97 0.13 7.83 15.44; C98 7.04 8.38 15.05; N99 5.88 7.59 14.65; C100 6.08 6.21 15.09; H101 6.93 9.43 14.77; H102 7.22 8.32 16.14; H103 7.97 7.99 14.57; H104 5.20 5.60 14.92; H105 6.93 5.75 14.53; H106 6.36 6.17 16.15", "the path's end": "Ru50 5.41 12.48 12.30; Ru51 -1.37 5.46 12.29; Ru52 -2.69 7.80 12.28; Ru56 0.00 7.85 12.35; Ru57 1.31 10.12 12.32; Ru60 2.66 7.71 12.39; Ru61 4.05 10.21 12.46; Ru64 5.48 7.74 12.48; Ta65 3.98 8.43 14.66; C66 5.31 12.43 14.98; C67 4.25 11.46 15.48; C68 4.69 11.01 16.88; C69 2.90 12.17 15.59; N70 4.14 10.31 14.58; H71 5.53 13.21 15.72; H72 4.90 13.03 14.12; H73 6.25 11.92 14.74; H74 4.84 11.89 17.51; H75 5.63 10.46 16.84; H76 3.94 10.38 17.35; H77 2.14 11.49 15.98; H78 2.97 13.05 16.24; H79 2.55 12.52 14.60; C80 4.69 7.68 17.67; N81 3.72 8.05 16.67; C82 2.47 8.31 17.36; H83 4.40 6.75 18.19; H84 5.68 7.54 17.25; H85 4.77 8.46 18.45; H86 1.70 8.70 16.69; H87 2.61 9.06 18.16; H88 2.08 7.41 17.86; C89 1.60 6.51 15.01; N90 1.98 7.79 14.43; C91 0.83 8.65 14.17; H92 2.47 5.91 15.24; H93 0.93 5.93 14.33; H94 1.01 6.67 15.92; H95 1.16 9.74 14.25; H96 -1.31 6.98 13.36; H97 0.06 8.58 14.95; C98 7.04 8.36 15.14; N99 5.89 7.57 14.67; C100 6.09 6.17 15.06; H101 6.93 9.41 14.84; H102 7.12 8.31 16.23; H103 7.98 7.97 14.72; H104 5.19 5.58 14.90; H105 6.92 5.71 14.49; H106 6.38 6.10 16.12"}, "notes_on_the_results": {"doubts": ["In the saddle the molecule comes within 2.5 Å of its periodic image, so the values are those of a crowded layer."]}}, {"sort": "scission of its Ta–NMe₂ bond", "equation": "Ta(NtBu)(NMe₂)₃ → Ta(NtBu)(NMe₂)₂* + NMe₂*", "reacting_bonds": {"where_the_path's_search_began": "over one Ru atom", "bonds_to_break": ["Ta65–N81"], "pairs_that_the_search_drew_together": ["Ta65–Ru55", "N81–Ru55"]}, "outcome": "One saddle was found on the path.", "doubts": ["Some of these results are doubtful; see the notes after them."], "values": [{"quantity": "barrier, from the bound molecule to the highest saddle", "eV": {"r²SCAN+rVV10": 0.38, "optB88-vdW": 0.39, "rev-vdW-DF2": 0.37, "RPBE": 0.26}, "agreement": "The slab's 3 methods with dispersion span 0.02 eV, or 5% of r²SCAN+rVV10's value."}, {"quantity": "energy of the highest saddle, from the reactants apart", "eV": {"r²SCAN+rVV10": -3.64, "optB88-vdW": -2.93, "rev-vdW-DF2": -2.91, "RPBE": 1.02}, "agreement": "The slab's 3 methods with dispersion agree on the sign, and span 0.73 eV, or 20% of r²SCAN+rVV10's value. RPBE, without dispersion, has the opposite sign to r²SCAN+rVV10."}, {"quantity": "reaction energy with all the products on the surface, from the reactants apart", "eV": {"r²SCAN+rVV10": -4.38, "optB88-vdW": -3.65, "rev-vdW-DF2": -3.65, "RPBE": 0.27}, "agreement": "The slab's 3 methods with dispersion agree on the sign, and span 0.73 eV, or 17% of r²SCAN+rVV10's value. RPBE, without dispersion, has the opposite sign to r²SCAN+rVV10."}], "states": [{"state": "the saddle", "is": "a saddle", "energy_eV": -3.64, "lengths_Å": {"Ta65–N81": 3.17, "Ta65–Ru55": 3.54, "N81–Ru55": 2.05}, "imaginary_wavenumber_per_cm": 54, "bonded_neighbours_Å": {"Ru55": "N81 2.05, 9 Ru at 2.66 to 2.78", "Ta65": "N70 1.89, N99 2.01, N90 2.10, Ru51 2.53, Ru50 2.80, Ru62 2.91", "N81": "C80 1.45, C82 1.46, Ru55 2.05"}, "bader_charges_e": {"Ru55": 0.22, "Ta65": 2.1, "N81": -1.05, "sum over the atoms from the gas": -0.27}, "work_function_eV": 3.12, "dipole_e_Å": 1.13, "other_bonds_since_the_reactants": "Ru49–H77, Ru50–Ta65, Ru50–N70, Ru51–Ta65, Ru62–Ta65 and Ru62–N90 formed"}, {"state": "the path's end", "is": "a minimum", "energy_eV": -4.38, "lengths_Å": {"Ta65–N81": 4.28, "Ta65–Ru55": 3.72, "N81–Ru55": 2.19}, "bonded_neighbours_Å": {"Ru55": "N81 2.19, 9 Ru at 2.59 to 2.78", "Ta65": "N70 1.88, N99 2.01, N90 2.09, Ru51 2.54, Ru50 2.82, Ru62 2.82", "N81": "C80 1.46, C82 1.46, Ru60 2.11, Ru55 2.19"}, "bader_charges_e": {"Ru55": 0.14, "Ta65": 2.07, "N81": -1.05, "sum over the atoms from the gas": -0.31}, "work_function_eV": 2.99, "dipole_e_Å": 1.21, "other_bonds_since_the_reactants": "Ru49–H77, Ru50–Ta65, Ru50–N70, Ru51–Ta65, Ru60–N81, Ru62–Ta65 and Ru62–N90 formed"}], "notes_on_the_results": {"doubts": ["In the saddle the molecule comes within 2.5 Å of its periodic image, so the values are those of a crowded layer."]}}, {"sort": "scission of its Ta–NtBu bond", "equation": "Ta(NtBu)(NMe₂)₃ → Ta(NMe₂)₃* + NtBu*", "reacting_bonds": {"where_the_path's_search_began": "with only the ligand brought to a Ru atom bonded to nine Ru", "bonds_to_break": ["Ta65–N70"], "pairs_that_the_search_drew_together": ["N70–Ru50"]}, "outcome": "One saddle was found on the path.", "doubts": ["Some of these results are doubtful; see the notes after them."], "values": [{"quantity": "barrier, from the bound molecule to the highest saddle", "eV": {"r²SCAN+rVV10": 0.8, "optB88-vdW": 0.78, "rev-vdW-DF2": 0.74, "RPBE": 0.97}, "agreement": "The slab's 3 methods with dispersion span 0.06 eV, or 8% of r²SCAN+rVV10's value."}, {"quantity": "energy of the highest saddle, from the reactants apart", "eV": {"r²SCAN+rVV10": -3.22, "optB88-vdW": -2.54, "rev-vdW-DF2": -2.54, "RPBE": 1.73}, "agreement": "The slab's 3 methods with dispersion agree on the sign, and span 0.68 eV, or 21% of r²SCAN+rVV10's value. RPBE, without dispersion, has the opposite sign to r²SCAN+rVV10."}, {"quantity": "reaction energy with all the products on the surface, from the reactants apart", "eV": {"r²SCAN+rVV10": -3.85, "optB88-vdW": -3.16, "rev-vdW-DF2": -3.16, "RPBE": 1.02}, "agreement": "The slab's 3 methods with dispersion agree on the sign, and span 0.69 eV, or 18% of r²SCAN+rVV10's value. RPBE, without dispersion, has the opposite sign to r²SCAN+rVV10."}], "states": [{"state": "the saddle", "is": "a saddle", "energy_eV": -3.22, "lengths_Å": {"Ta65–N70": 2.64, "N70–Ru50": 2.11}, "imaginary_wavenumber_per_cm": 158, "bonded_neighbours_Å": {"Ru50": "N70 2.11, 9 Ru at 2.56 to 2.75", "Ta65": "N81 2.01, N90 2.22, N99 2.27, N70 2.64, Ru59 2.39, Ru55 2.69, Ru54 3.00, Ru60 3.21", "N70": "C67 1.51, Ru55 2.06, Ru50 2.11, Ta65 2.64"}, "bader_charges_e": {"Ru50": 0.17, "Ta65": 1.97, "N70": -1.11, "sum over the atoms from the gas": -0.43}, "work_function_eV": 3.13, "dipole_e_Å": 1.13, "other_bonds_since_the_reactants": "Ru54–Ta65, Ru54–N90, Ru55–Ta65, Ru55–N70, Ru59–Ta65, Ru60–Ta65 and Ru60–N99 formed"}, {"state": "the path's end", "is": "a minimum", "energy_eV": -3.85, "lengths_Å": {"Ta65–N70": 3.45, "N70–Ru50": 2.09}, "bonded_neighbours_Å": {"Ru50": "N70 2.09, 9 Ru at 2.59 to 2.81", "Ta65": "N81 2.02, N99 2.22, N90 2.26, Ru59 2.32, Ru55 2.69, Ru60 3.09, Ru54 3.10", "N70": "C67 1.49, Ru51 2.02, Ru55 2.08, Ru50 2.09"}, "bader_charges_e": {"Ru50": 0.16, "Ta65": 1.94, "N70": -1.03, "sum over the atoms from the gas": -0.35}, "work_function_eV": 3.22, "dipole_e_Å": 1.09, "other_bonds_since_the_reactants": "Ru51–N70, Ru54–Ta65, Ru54–N90, Ru55–Ta65, Ru55–N70, Ru59–Ta65, Ru60–Ta65 and Ru60–N99 formed"}], "notes_on_the_results": {"doubts": ["In the saddle the molecule comes within 2.5 Å of its periodic image, so the values are those of a crowded layer."]}}], "rates": {"about": "Rates are by transition-state theory, from each named method's energies on r²SCAN+rVV10's structures, with a value for each temperature. The spread is the range of the methods' logarithms. rev-vdW-DF2 and optB88-vdW are close kin, so their agreement shows little. Gases are ideal, with their translation, rigid rotation, symmetry number and spin. Calculated vibrations are r²SCAN+rVV10's harmonic ones, of the whole molecule and of the surface's light atoms that it engages. A small imaginary one counts as real, and any under 50 cm⁻¹ is raised to that. Estimated vibrations come from a rule of ours, which turns a gas's rigid motions into soft vibrations and is fitted to calculated ones, so their prefactors are only typical ones. On 919 calculated states, most of them outside that fit, it misses the free energy's thermal part by 12% on average (about 13-fold in a rate at 280 °C), and by far more with bulky ligands, so it's shifted to match a like calculated state where there is one. Every site is taken to cover 0.2 nm², to match the calculated one, to ignore its neighbours and to trap each molecule that strikes it while it's empty. Desorption follows from that by detailed balance. “At once” marks a constant over kT/h, about 10¹³ s⁻¹, where this theory fails and no spread is given. A reaction's rate is how fast an unreacted site is converted for good, if that were its only reaction. A product can fall back until its by-product leaves, or until a further step uses it up, which is assumed to take a second. Only the time that a site spends unreacted is counted, so a rate can exceed that step's. An H atom that splits off an arriving molecule on a metal is assumed not to return. The rate includes the wait for a molecule, so it can't exceed the collisions, and methods that all reach that limit may still differ on the barrier. Tunnelling, other conformers and a weakly bound molecule's free gliding are left out, so the spread isn't the whole error. These are single steps on an ideal face, and not rates of growth.", "celsius": [150, 250, 350, 450], "gas_pressure_Pa": 10, "log10_collisions_with_a_site_per_second": [4.1, 4.1, 4.0, 4.0], "the_whole_molecule": {"vibrations": "calculated", "entropy_of_adsorption_J_per_mol_K_at_250_C_and_1_bar": -303, "desorption": {"log10_prefactor_per_second_at_250_C": 23.7, "arrhenius_activation_energy_eV_at_250_C": {"r²SCAN+rVV10": 4.04, "rev-vdW-DF2": 3.3, "optB88-vdW": 3.34}, "log10_rate_constant_per_second": {"r²SCAN+rVV10": [-24.5, -15.2, -9.0, -4.5], "rev-vdW-DF2": [-15.7, -8.1, -3.1, 0.6], "optB88-vdW": [-16.1, -8.5, -3.4, 0.3], "spread": [8.8, 7.1, 5.9, 5.1]}}, "log10_share_of_sites_taken_if_it_did_not_react": {"r²SCAN+rVV10": [0.0, 0.0, 0.0, 0.0], "rev-vdW-DF2": [0.0, 0.0, 0.0, 0.0], "optB88-vdW": [0.0, 0.0, 0.0, 0.0], "spread": [0.0, 0.0, 0.0, 0.0]}}, "reactions": [{"equation": "Ta(NtBu)(NMe₂)₃ → C₁₀H₂₆N₄Ta* + H*, by C–H scission", "vibrations": "calculated and estimated", "over_its_transition_state_from_the_bound_molecule": {"log10_prefactor_per_second_at_250_C": 12.7, "arrhenius_activation_energy_eV_at_250_C": {"r²SCAN+rVV10": 0.3, "rev-vdW-DF2": 0.37, "optB88-vdW": 0.53}, "log10_rate_constant_per_second": {"r²SCAN+rVV10": [9.1, 9.8, 10.3, 10.6], "rev-vdW-DF2": [8.3, 9.1, 9.7, 10.1], "optB88-vdW": [6.4, 7.6, 8.4, 9.1], "spread": [2.7, 2.2, 1.9, 1.5]}}, "log10_reverse_rate_constant_per_second": {"r²SCAN+rVV10": [-0.3, 2.0, 3.5, 4.7], "rev-vdW-DF2": [0.5, 2.7, 4.1, 5.2], "optB88-vdW": [1.1, 3.1, 4.5, 5.5], "spread": [1.4, 1.1, 1.0, 0.8]}, "log10_chance_that_a_colliding_molecule_reacts_before_it_leaves": {"r²SCAN+rVV10": [0.0, 0.0, 0.0, 0.0], "rev-vdW-DF2": [0.0, 0.0, 0.0, 0.0], "optB88-vdW": [0.0, 0.0, 0.0, 0.0], "spread": [0.0, 0.0, 0.0, 0.0]}, "log10_rate_per_site_per_second_if_it_were_the_only_reaction": {"r²SCAN+rVV10": [4.1, 4.1, 4.0, 4.0], "rev-vdW-DF2": [4.1, 4.1, 4.0, 4.0], "optB88-vdW": [4.1, 4.1, 4.0, 4.0], "spread": [0.0, 0.0, 0.0, 0.0]}}, {"equation": "Ta(NtBu)(NMe₂)₃ → Ta(NtBu)(NMe₂)₂* + NMe₂*", "note": "By r²SCAN+rVV10 at 450 °C its product mostly falls back, so its rate rests on the assumed further step, and would be higher if that is quicker, as when its parts move apart on the metal or one of them desorbs.", "vibrations": "calculated", "over_its_transition_state_from_the_bound_molecule": {"log10_prefactor_per_second_at_250_C": 13.1, "log10_rate_constant_per_second": {"r²SCAN+rVV10": [8.8, 9.6, 10.2, 10.6], "rev-vdW-DF2": [8.9, 9.7, 10.2, 10.6], "optB88-vdW": [8.7, 9.5, 10.1, 10.5], "spread": [0.2, 0.2, 0.1, 0.1]}}, "log10_rate_per_site_per_second_if_it_were_the_only_reaction": {"r²SCAN+rVV10": [4.1, 3.9, 3.7, 3.4], "rev-vdW-DF2": [4.1, 3.9, 3.7, 3.4], "optB88-vdW": [4.1, 3.8, 3.5, 3.2], "spread": [0.0, 0.1, 0.2, 0.2]}}, {"equation": "Ta(NtBu)(NMe₂)₃ → Ta(NMe₂)₃* + NtBu*", "note": "By r²SCAN+rVV10 at 150 °C its product mostly falls back, so its rate rests on the assumed further step, and would be higher if that is quicker, as when its parts move apart on the metal or one of them desorbs.", "vibrations": "calculated and estimated", "over_its_transition_state_from_the_bound_molecule": {"log10_prefactor_per_second_at_250_C": 13.1, "log10_rate_constant_per_second": {"r²SCAN+rVV10": [3.8, 5.6, 6.8, 7.7], "rev-vdW-DF2": [4.5, 6.1, 7.3, 8.1], "optB88-vdW": [4.0, 5.8, 7.0, 7.8], "spread": [0.7, 0.5, 0.5, 0.4]}}, "log10_rate_per_site_per_second_if_it_were_the_only_reaction": {"r²SCAN+rVV10": [-1.0, -0.6, -0.3, -0.2], "rev-vdW-DF2": [-0.4, -0.1, 0.0, 0.2], "optB88-vdW": [-0.9, -0.5, -0.3, -0.1], "spread": [0.6, 0.5, 0.3, 0.4]}}]}, "notes_on_the_results": {"doubts": ["The bound molecule comes within 2.7 Å of its periodic image, so its energy includes that contact."]}, "run_times": ["placing of the adsorbate's starts, by geometry alone: 5 s on 4 vCPUs (AMD EPYC).", "relaxations with a learned potential, and not DFT, 2 runs (106 atoms): 1 to 56 s each on one shared H100.", "anneals by molecular dynamics, and relaxations with a learned potential, and not DFT, 4 runs (106 atoms): 40 to 71 s each on one shared H100.", "search for poses with the learned potential PET-MAD-S 1.6.0 and D3 (106 atoms): 1,950 s on 16 vCPUs (AMD EPYC).", "r²SCAN+rVV10 relaxation, with the learned potential PET-MAD choosing the steps, 10 runs (64 to 106 atoms): 97 to 850 s each on 16 vCPUs (AMD EPYC, Intel Xeon).", "r²SCAN+rVV10 single point, with a search for lower electronic states, 14 runs (64 to 106 atoms): 640 to 3,540 s each on 16 vCPUs (AMD EPYC, Intel Xeon).", "r²SCAN+rVV10 relaxation of a molecule in the DFT code, with the learned potential PET-MAD choosing the steps (42 atoms): 210 s on 16 vCPUs (AMD EPYC).", "r²SCAN+rVV10 single point of a molecule in the DFT code, with a search for lower electronic states (42 atoms): 53 s on 16 vCPUs (AMD EPYC).", "search for the step's paths with the learned potential PET-MAD and D3(BJ), 3 runs (106 atoms): 3,681 to 5,033 s each on 16 vCPUs (AMD EPYC).", "r²SCAN+rVV10 search for saddles and their ends in the DFT code, with the learned potential PET-MAD choosing the steps, 3 runs (106 atoms): 2,144 to 3,965 s each on 32 vCPUs (AMD EPYC, Intel Xeon).", "rev-vdW-DF2 single point of a molecule in the DFT code, with a search for lower electronic states (42 atoms): 107 s on 16 vCPUs (Intel Xeon).", "optB88-vdW single point of a molecule in the DFT code, with a search for lower electronic states (42 atoms): 33 s on 16 vCPUs (AMD EPYC).", "RPBE single point of a molecule in the DFT code, with a search for lower electronic states (42 atoms): 23 s on 16 vCPUs (AMD EPYC).", "rev-vdW-DF2 single point, with a search for lower electronic states, 2 runs (64 to 106 atoms): 241 to 535 s each on 16 vCPUs (AMD EPYC, Intel Xeon).", "optB88-vdW single point, with a search for lower electronic states, 2 runs (64 to 106 atoms): 293 to 509 s each on 16 vCPUs (AMD EPYC, Intel Xeon).", "RPBE single point, with a search for lower electronic states, 2 runs (64 to 106 atoms): 235 to 920 s each on 16 vCPUs (AMD EPYC, Intel Xeon).", "rev-vdW-DF2 single points on 3 structures in the DFT code, with a search for lower electronic states, 3 runs (106 atoms): 1,786 to 4,046 s each on 16 vCPUs (Intel Xeon).", "optB88-vdW single points on 3 structures in the DFT code, with a search for lower electronic states, 3 runs (106 atoms): 1,410 to 1,767 s each on 16 vCPUs (AMD EPYC, Intel Xeon).", "RPBE single points on 3 structures in the DFT code, with a search for lower electronic states, 3 runs (106 atoms): 1,267 to 3,353 s each on 16 vCPUs (AMD EPYC, Intel Xeon).", "r²SCAN+rVV10 force constants by finite differences in the DFT code, 15 runs (42 to 106 atoms): 371 to 15,206 s each on 16 vCPUs (AMD EPYC, Intel Xeon)."]}